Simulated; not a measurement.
{"formula": "C4H12O14P2Zn", "space_group": "P-1", "property": "electronic permittivity and Born charges", "method": {"name": "HSE06 perturbation theory, with the ions held, on the structure from r²SCAN+rVV10", "program": "dft", "known_error": "In our tests of HSE06 on 19 crystals without moments, the electronic permittivity was typically 2% from the measured one, and at worst 35% too low, but no tested crystal was molecular or hydrogen-bonded."}, "notes": ["The indices and the reflectance, at normal incidence, hold well below the gap and above the vibrations, and the polarisability is by Clausius and Mossotti's relation. A single permittivity is a mean over directions, and the single index and the reflectance follow from the mean electronic permittivity. The principal indices are listed lowest first, and the birefringence is their spread.", "Tensors have x along a and y in the plane of a and b, and a Born tensor is that of the atom at its site's listed position, with a row for each direction of the field. An element's sites are numbered in the structure's order.", "The structure's stability wasn't tested in HSE06.", "The remaining notes are on the crystal's structure and ground state.", "The gap in r²SCAN+rVV10 is typically 20 to 30% too narrow, by our tests."], "structure": {"cell": {"a": 5.085, "b": 5.202, "c": 11.654, "alpha": 79.33, "beta": 88.55, "gamma": 84.78}, "sites": [["Zn", "1a", 0, 0, 0], ["H", "2i", 0.0227, 0.8682, 0.6904], ["H", "2i", 0.19, 0.2389, 0.4049], ["H", "2i", 0.2052, 0.2365, 0.8012], ["H", "2i", 0.3867, 0.8324, 0.8232], ["H", "2i", 0.4394, 0.1736, 0.8915], ["H", "2i", 0.4493, 0.7228, 0.4641], ["C", "2i", 0.0254, 0.3028, 0.3447], ["C", "2i", 0.2081, 0.6042, 0.5879], ["P", "2i", 0.2645, 0.4423, 0.1459], ["O", "2i", 0.0898, 0.5124, 0.2555], ["O", "2i", 0.1432, 0.2382, 0.0963], ["O", "2i", 0.2924, 0.7077, 0.0709], ["O", "2i", 0.2813, 0.1021, 0.8641], ["O", "2i", 0.2938, 0.792, 0.5092], ["O", "2i", 0.3008, 0.3741, 0.6044], ["O", "2i", 0.4625, 0.669, 0.7959]], "relaxed_in": "r²SCAN+rVV10", "starting_structure": "a measured one from the Crystallography Open Database"}, "values": {"electronic_permittivity": 2.35, "refractive_index": 1.53, "principal_refractive_indices": [1.487, 1.55, 1.564], "birefringence": 0.078, "reflectance_below_the_gap": 0.044, "electronic_polarisability_Å3_per_formula_unit": 22.4, "electronic_permittivity_tensor": [[2.34, -0.05, -0.11], [-0.05, 2.4, -0.03], [-0.11, -0.03, 2.32]], "born_charges_e": [{"site": "Zn", "mean": 2.44, "tensor": [[2.33, 0.11, -0.05], [-0.03, 2.7, 0.07], [0.28, 0.02, 2.29]]}, {"site": "H1", "mean": 0.08, "tensor": [[0.09, -0.09, 0.03], [-0.05, 0.07, -0.07], [0.05, 0.07, 0.07]]}, {"site": "H2", "mean": 0.07, "tensor": [[0.03, -0.07, 0.07], [0.02, 0.18, 0.01], [-0.04, 0.03, 0]]}, {"site": "H3", "mean": 0.56, "tensor": [[0.54, -0.17, 0.13], [-0.22, 0.54, -0.23], [0.15, -0.14, 0.6]]}, {"site": "H4", "mean": 0.77, "tensor": [[0.54, -0.52, -0.17], [-0.31, 1.38, 0.3], [-0.05, 0.21, 0.38]]}, {"site": "H5", "mean": 0.7, "tensor": [[1.17, 0.41, 0.27], [0.49, 0.58, 0.18], [0.11, 0.08, 0.35]]}, {"site": "H6", "mean": 0.81, "tensor": [[1.13, -0.4, -0.46], [-0.4, 0.56, 0.3], [-0.57, 0.35, 0.75]]}, {"site": "C1", "mean": 0.39, "tensor": [[0.16, 0.47, -0.17], [0.24, 0.21, -0.19], [-0.08, -0.64, 0.8]]}, {"site": "C2", "mean": 1.54, "tensor": [[1.22, -0.25, -0.5], [-0.22, 1.97, -0.48], [-0.67, -0.41, 1.44]]}, {"site": "P", "mean": 3.32, "tensor": [[3.29, 0.01, -0.32], [0.13, 3.37, -0.31], [-0.24, 0.19, 3.3]]}, {"site": "O1", "mean": -1.33, "tensor": [[-1.14, 0.09, 0.68], [0.11, -0.97, 0.07], [0.57, 0.11, -1.87]]}, {"site": "O2", "mean": -1.5, "tensor": [[-1.35, -0.47, -0.16], [-0.49, -1.83, -0.41], [-0.3, -0.55, -1.33]]}, {"site": "O3", "mean": -1.61, "tensor": [[-1.52, -0.2, 0.02], [-0.18, -1.98, 0.52], [-0.04, 0.53, -1.33]]}, {"site": "O4", "mean": -1.23, "tensor": [[-1.4, 0.06, 0.01], [-0.05, -1.32, -0.09], [0.02, -0.05, -0.98]]}, {"site": "O5", "mean": -1.17, "tensor": [[-1.14, 0.09, 0.59], [-0.08, -1.02, 0.38], [0.81, 0.25, -1.35]]}, {"site": "O6", "mean": -1.22, "tensor": [[-1.08, 0.45, 0.29], [0.58, -1.62, -0.02], [0.37, 0.01, -0.97]]}, {"site": "O7", "mean": -1.39, "tensor": [[-1.7, 0.53, -0.28], [0.45, -1.46, 0.02], [-0.22, -0.06, -1.0]]}]}, "ground_state": {"method": "r²SCAN+rVV10", "program": "dft", "energy_above_hull_meV_per_atom": 83, "magnetic_order": "none"}, "notes_on_the_results": {"notes": ["The remaining notes are on the crystal's structure and ground state.", "Its volume ends 5% smaller than in the measured structure from which it began. The calculation leaves out thermal and zero-point expansion."]}, "run_times": {"this_property": ["HSE06 single point (33 atoms, 9 k-points): 9 s on 16 vCPUs (Intel Xeon).", "HSE06 DFPT permittivity and Born charges with their ground state (33 atoms, 9 k-points, further k-points of its own for the field's response): 31 s on 16 vCPUs (AMD EPYC).", "Together these used 11 vCPU-minutes."]}}